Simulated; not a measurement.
{"formula": "Ba2SrCaCu", "space_group": "P4/mmm", "property": "orbital make-up of the electronic states", "method": {"name": "r²SCAN, with Löwdin's projections of the states", "program": "our DFT code", "known_error": "In our tests on 61 crystals, our DFT code and VASP agreed within 0.05 eV on a centre and 1 point on a share nine times in ten, but another choice of orbitals often changes a share by 10 to 60% of itself, and typically moves a centre by 0.1 eV, or by 0.3 for an early metal's d and 0.7 for a metal's p."}, "notes": ["Our DFT code projects the states on free atoms' orbitals, made orthogonal by Löwdin's method, and our own script averages over energy, so counts and shares are approximate.", "A shell's centre is the mean energy of the middle 80% of its filled states, over all its element's atoms, and its marks are the means around their 10% and 90% points. Its count includes its share of the bonds, so a formally empty shell has one too.", "Energies are from the Fermi level, and states are counted down to −12 eV, or −17 for Ba 5p. A shell may have gaps between its marks, so its centre is a mean and needn't be a level. Weight in a distant band can pull a mark far out, and the centre too.", "Densities of states are of both spins, and are converged to about 5%, except beside narrow peaks and in dips. Those at the Fermi level are averaged over about 0.1 eV, so beside a steep edge they take in its tail.", "The rest of the states lies in shells that aren't named, such as most elements' outer s, or in no orbital, as between the atoms. Most metals' empty p shells aren't projected on, so their neighbours' counts and shares take in part of that weight.", "The empty d shells of Ba, Sr and Ca are projected on for the shares, and not for the counts.", "The d shells of Ba, Sr and Ca are wide enough to take in part of the neighbours' states, so their weight at the Fermi level can be too high.", "These states are calculated without spin–orbit coupling, which would split Ba 5p."], "structure": {"cell": {"a": 6.368, "c": 5.961}, "sites": [["Ba", "2e", 0, 0.5, 0.5], ["Sr", "1a", 0, 0, 0], ["Ca", "1c", 0.5, 0.5, 0], ["Cu", "1d", 0.5, 0.5, 0.5]], "relaxed_in": "r²SCAN", "starting_structure": "a calculated one from the Alexandria database"}, "values": {"filled_shells": {"Ba 5p": {"electrons_per_atom": 6.0, "centre_eV": -14.47, "lower_mark_eV": -14.6, "upper_mark_eV": -14.4}, "Cu 3d": {"electrons_per_atom": 9.9, "centre_eV": -3.15, "lower_mark_eV": -3.2, "upper_mark_eV": -3.1}}, "states_at_the_fermi_level_per_eV_per_atom": 0.79, "mean_states_per_eV_per_atom_in_ranges_from_the_fermi_level": {"−1.5 to 0 eV": 0.67, "−0.3 to 0 eV": 0.73, "0 to 0.3 eV": 1.4, "0 to 1.5 eV": 1.62}, "shares_at_the_fermi_level_percent": {"Ba 5d": 48, "Sr 4d": 22, "Ca 3d": 8, "Cu 3d": 1, "the rest": 21}, "states_at_the_fermi_level_per_eV_per_atom_of_its_element": {"Ba 5d": 0.94, "Sr 4d": 0.86, "Ca 3d": 0.33, "Cu 3d": 0.035}}, "ground_state": {"method": "r²SCAN", "program": "our DFT code", "energy_above_hull_meV_per_atom": 88, "magnetic_order": "none"}, "notes_on_the_results": {"notes": ["Within 1.5 eV of the Fermi level the density of states, per eV and atom and averaged over about 0.1 eV, is highest (1.90) at +0.80 eV. Within 1.5 eV of the Fermi level it is lowest (0.18) at the lower end of that range."]}, "run_times": {"this_property": ["Our DFT code, r²SCAN single point with density of states, 2 runs (5 atoms, 6×6×6 k-mesh, 11×11×11 k-mesh for the density of states): 46 to 61 s each on 4 vCPUs (Intel Xeon).", "Of these, the runs added for the analysis of the shells (methods run: r²SCAN) used 4.1 vCPU-minutes.", "Of these, the runs added for the analysis of the Fermi level (methods run: r²SCAN) used 3.1 vCPU-minutes.", "A calculation may also rest on runs that weren't added for it."]}}